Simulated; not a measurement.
{"series": "Ions by the loss of Cl from MCl(CO)3, in the gas", "what_changes": "the central atom, M", "about": "These values are gathered from the members' own records, and the series may have further members that aren't given here. A pair of members is compared in the methods that have both. The methods disagree on it if two put it in opposite orders, each by more than any stated margin, and it's otherwise too close to tell if one is within that margin. Signs are counted likewise. A percentage is null where the mean size is within the margin. Agreement between methods doesn't show that they're right.", "quantities": [{"quantity": "the threshold at 0 K of dissociative attachment, with the electron on what is lost, in eV", "methods_and_checks": ["A threshold is the least energy that an electron has to bring for the parts at rest, with no barrier or resonance calculated, and a negative one means that the step gives out energy. Single points in PySCF, in a triple-zeta basis with diffuse functions (quadruple zeta for CCSD(T)), on ωB97X-D3(BJ) structures, with a shared spin–orbit shift and, unless the value is vertical, zero-point energy. A member may never have been made. Each ion has the lowest form that any start reached. Other isomers weren't searched for, and may lie lower. Thresholds of attachment aren't checked against measurements."], "members": [{"member": "e⁻ + MoCl(CO)3 → Mo(CO)3 + Cl⁻", "ωB97M-V": 0.19, "PBE0-D3(BJ)": 0.09, "r²SCAN-D4": 0.09, "B2GP-PLYP-D3(BJ)": 0.01, "CCSD(T)": 0.07}, {"member": "e⁻ + MnCl(CO)3 → Mn(CO)3 + Cl⁻", "note": "ωB97M-V is 0.42 eV from CCSD(T) for this value, so the main value is unsure. The double hybrid lies 0.65 eV outside the other functionals' range for this value. Either side may be wrong, as where one determinant describes a species badly. Its own record has more doubts.", "ωB97M-V": 0.62, "PBE0-D3(BJ)": 0.41, "r²SCAN-D4": 0.79, "B2GP-PLYP-D3(BJ)": 1.44, "CCSD(T)": 1.04}, {"member": "e⁻ + FeCl(CO)3 → Fe(CO)3 + Cl⁻", "note": "The methods disagree on the spin of FeCl(CO)3: the quartet is lower in ωB97M-V, by up to 0.09 eV. The relaxed FeCl(CO)3 is taken as the doublet in every method. In the reference determinant of CCSD(T), Fe(CO)3 is a mixture of spins (⟨S²⟩ is 2.20, against 2.00 for a pure triplet), which makes CCSD(T) and B2GP-PLYP-D3(BJ) less sure.", "ωB97M-V": 0.07, "PBE0-D3(BJ)": -0.06, "r²SCAN-D4": -0.12, "B2GP-PLYP-D3(BJ)": 0.04, "CCSD(T)": 0.08}, {"member": "e⁻ + RuCl(CO)3 → Ru(CO)3 + Cl⁻", "ωB97M-V": 0.08, "PBE0-D3(BJ)": -0.01, "r²SCAN-D4": -0.08, "B2GP-PLYP-D3(BJ)": -0.27, "CCSD(T)": -0.1}, {"member": "e⁻ + CoCl(CO)3 → Co(CO)3 + Cl⁻", "note": "The methods disagree on the spin of CoCl(CO)3: the singlet is lower in B2GP-PLYP-D3(BJ), by up to 0.07 eV. The relaxed CoCl(CO)3 is taken as the triplet in every method. In the reference determinant of CCSD(T), Co(CO)3 is a mixture of spins (⟨S²⟩ is 1.08, against 0.75 for a pure doublet), which makes CCSD(T) and B2GP-PLYP-D3(BJ) less sure.", "ωB97M-V": 0.05, "PBE0-D3(BJ)": -0.05, "r²SCAN-D4": -0.2, "B2GP-PLYP-D3(BJ)": 0.23, "CCSD(T)": -0.03}, {"member": "e⁻ + RhCl(CO)3 → Rh(CO)3 + Cl⁻", "ωB97M-V": 0.12, "PBE0-D3(BJ)": 0.09, "r²SCAN-D4": 0.07, "B2GP-PLYP-D3(BJ)": 0.08, "CCSD(T)": 0.19}, {"member": "e⁻ + IrCl(CO)3 → Ir(CO)3 + Cl⁻", "ωB97M-V": 0.46, "PBE0-D3(BJ)": 0.41, "r²SCAN-D4": 0.34, "B2GP-PLYP-D3(BJ)": 0.47, "CCSD(T)": 0.49}], "agreement": {"margin": 0.05, "all methods": {"on_each_member's_sign": {"agree": 3, "disagree": 3, "too_close_to_tell": 1}, "on_each_pair's_order": {"agree": 11, "disagree": 5, "too_close_to_tell": 5}}, "PBE0-D3(BJ) against ωB97M-V": {"on_each_member's_sign": {"agree": 4, "disagree": 1, "too_close_to_tell": 2}, "on_each_pair's_order": {"agree": 14, "disagree": 0, "too_close_to_tell": 7}, "mean_difference": -0.101, "mean_absolute_difference_as_percent_of_the_mean_size": 44.7, "mean_absolute_difference_in_changes_between_members_as_percent_of_their_mean_size": 27.3}, "r²SCAN-D4 against ωB97M-V": {"on_each_member's_sign": {"agree": 4, "disagree": 2, "too_close_to_tell": 1}, "on_each_pair's_order": {"agree": 15, "disagree": 0, "too_close_to_tell": 6}, "mean_difference": -0.1, "mean_absolute_difference_as_percent_of_the_mean_size": 65.4, "mean_absolute_difference_in_changes_between_members_as_percent_of_their_mean_size": 61.5}, "B2GP-PLYP-D3(BJ) against ωB97M-V": {"on_each_member's_sign": {"agree": 3, "disagree": 1, "too_close_to_tell": 3}, "on_each_pair's_order": {"agree": 12, "disagree": 3, "too_close_to_tell": 6}, "mean_difference": 0.0586, "mean_absolute_difference_as_percent_of_the_mean_size": 101.3, "mean_absolute_difference_in_changes_between_members_as_percent_of_their_mean_size": 164.6}, "CCSD(T) against ωB97M-V": {"on_each_member's_sign": {"agree": 5, "disagree": 1, "too_close_to_tell": 1}, "on_each_pair's_order": {"agree": 14, "disagree": 1, "too_close_to_tell": 6}, "mean_difference": 0.0214, "mean_absolute_difference_as_percent_of_the_mean_size": 57.2, "mean_absolute_difference_in_changes_between_members_as_percent_of_their_mean_size": 88.1}}}, {"quantity": "the threshold at 0 K of dissociative ionisation, in eV", "methods_and_checks": ["A threshold is the least energy that an electron has to bring for the parts at rest, with no barrier or resonance calculated, and a negative one means that the step gives out energy. Single points in PySCF, in a triple-zeta basis with diffuse functions (quadruple zeta for CCSD(T)), on ωB97X-D3(BJ) structures, with a shared spin–orbit shift and, unless the value is vertical, zero-point energy. A member may never have been made. Each ion has the lowest form that any start reached. Other isomers weren't searched for, and may lie lower. The check that follows covers only the members that are marked as within it. On 16 measured thresholds of dissociative ionisation (of halomethanes, three hydrides and three carbonyls), ωB97M-V is off by a mean of 0.25 eV (2.1%), which passes the limit of 3% that was set beforehand, as do its trends."], "members": [{"member": "e⁻ + MoCl(CO)3 → Mo(CO)3⁺ + Cl + 2 e⁻", "ωB97M-V": 11.49, "PBE0-D3(BJ)": 11.68, "r²SCAN-D4": 11.87, "B2GP-PLYP-D3(BJ)": 11.77, "CCSD(T)": 11.67}, {"member": "e⁻ + MnCl(CO)3 → Mn(CO)3⁺ + Cl + 2 e⁻", "note": "ωB97M-V is 0.67 eV from CCSD(T) for this value, so the main value is unsure. CCSD(T) is unsure, since its triples move it by 1.38 eV for this value.", "ωB97M-V": 10.44, "PBE0-D3(BJ)": 10.61, "r²SCAN-D4": 11.66, "B2GP-PLYP-D3(BJ)": 11.41, "CCSD(T)": 11.12}, {"member": "e⁻ + FeCl(CO)3 → Fe(CO)3⁺ + Cl + 2 e⁻", "note": "The methods disagree on the spin of FeCl(CO)3: the quartet is lower in ωB97M-V, by up to 0.09 eV. The relaxed FeCl(CO)3 is taken as the doublet in every method. ωB97M-V is 0.49 eV from CCSD(T) for this value, so the main value is unsure. Its own record has more doubts.", "ωB97M-V": 10.28, "PBE0-D3(BJ)": 10.51, "r²SCAN-D4": 11.28, "B2GP-PLYP-D3(BJ)": 10.86, "CCSD(T)": 10.76}, {"member": "e⁻ + RuCl(CO)3 → Ru(CO)3⁺ + Cl + 2 e⁻", "ωB97M-V": 10.83, "PBE0-D3(BJ)": 10.98, "r²SCAN-D4": 11.18, "B2GP-PLYP-D3(BJ)": 11.03, "CCSD(T)": 10.96}, {"member": "e⁻ + CoCl(CO)3 → Co(CO)3⁺ + Cl + 2 e⁻", "note": "The methods disagree on the spin of CoCl(CO)3: the singlet is lower in B2GP-PLYP-D3(BJ), by up to 0.07 eV. The relaxed CoCl(CO)3 is taken as the triplet in every method.", "ωB97M-V": 10.49, "PBE0-D3(BJ)": 10.68, "r²SCAN-D4": 11.18, "B2GP-PLYP-D3(BJ)": 10.73, "CCSD(T)": 10.79}, {"member": "e⁻ + RhCl(CO)3 → Rh(CO)3⁺ + Cl + 2 e⁻", "ωB97M-V": 10.98, "PBE0-D3(BJ)": 11.12, "r²SCAN-D4": 11.37, "B2GP-PLYP-D3(BJ)": 11.21, "CCSD(T)": 11.12}, {"member": "e⁻ + IrCl(CO)3 → Ir(CO)3⁺ + Cl + 2 e⁻", "ωB97M-V": 11.58, "PBE0-D3(BJ)": 11.7, "r²SCAN-D4": 11.87, "B2GP-PLYP-D3(BJ)": 11.73, "CCSD(T)": 11.61}], "agreement": {"margin": 0.05, "all methods": {"on_each_member's_sign": {"agree": 7, "disagree": 0}, "on_each_pair's_order": {"agree": 14, "disagree": 6, "too_close_to_tell": 1}}, "PBE0-D3(BJ) against ωB97M-V": {"on_each_member's_sign": {"agree": 7, "disagree": 0}, "on_each_pair's_order": {"agree": 19, "disagree": 0, "too_close_to_tell": 2}, "mean_difference": 0.17, "mean_absolute_difference_as_percent_of_the_mean_size": 1.6, "mean_absolute_difference_in_changes_between_members_as_percent_of_their_mean_size": 7.2}, "r²SCAN-D4 against ωB97M-V": {"on_each_member's_sign": {"agree": 7, "disagree": 0}, "on_each_pair's_order": {"agree": 14, "disagree": 4, "too_close_to_tell": 3}, "mean_difference": 0.617, "mean_absolute_difference_as_percent_of_the_mean_size": 5.7, "mean_absolute_difference_in_changes_between_members_as_percent_of_their_mean_size": 67.8}, "B2GP-PLYP-D3(BJ) against ωB97M-V": {"on_each_member's_sign": {"agree": 7, "disagree": 0}, "on_each_pair's_order": {"agree": 16, "disagree": 3, "too_close_to_tell": 2}, "mean_difference": 0.379, "mean_absolute_difference_as_percent_of_the_mean_size": 3.5, "mean_absolute_difference_in_changes_between_members_as_percent_of_their_mean_size": 50.4}, "CCSD(T) against ωB97M-V": {"on_each_member's_sign": {"agree": 7, "disagree": 0}, "on_each_pair's_order": {"agree": 16, "disagree": 2, "too_close_to_tell": 3}, "mean_difference": 0.277, "mean_absolute_difference_as_percent_of_the_mean_size": 2.5, "mean_absolute_difference_in_changes_between_members_as_percent_of_their_mean_size": 43.3}}}, {"quantity": "the threshold at 0 K of dissociative attachment, with the electron on what remains, in eV", "methods_and_checks": ["A threshold is the least energy that an electron has to bring for the parts at rest, with no barrier or resonance calculated, and a negative one means that the step gives out energy. Single points in PySCF, in a triple-zeta basis with diffuse functions (quadruple zeta for CCSD(T)), on ωB97X-D3(BJ) structures, with a shared spin–orbit shift and, unless the value is vertical, zero-point energy. A member may never have been made. Each ion has the lowest form that any start reached. Other isomers weren't searched for, and may lie lower. Thresholds of attachment aren't checked against measurements."], "members": [{"member": "e⁻ + MoCl(CO)3 → Mo(CO)3⁻ + Cl", "note": "ωB97M-V is 0.47 eV from CCSD(T) for this value, so the main value is unsure.", "ωB97M-V": 2.7, "PBE0-D3(BJ)": 2.33, "r²SCAN-D4": 2.31, "B2GP-PLYP-D3(BJ)": 2.19, "CCSD(T)": 2.23}, {"member": "e⁻ + MnCl(CO)3 → Mn(CO)3⁻ + Cl", "note": "The methods disagree on the spin of Mn(CO)3⁻: the singlet is lower in B2GP-PLYP-D3(BJ), by up to 0.24 eV. The relaxed Mn(CO)3⁻ is taken as the triplet in every method. The double hybrid lies 1.20 eV outside the other functionals' range for this value. Either side may be wrong, as where one determinant describes a species badly. Its own record has more doubts.", "ωB97M-V": 3.11, "PBE0-D3(BJ)": 2.57, "r²SCAN-D4": 2.69, "B2GP-PLYP-D3(BJ)": 4.31, "CCSD(T)": 3.24}, {"member": "e⁻ + FeCl(CO)3 → Fe(CO)3⁻ + Cl", "note": "The methods disagree on the spin of FeCl(CO)3: the quartet is lower in ωB97M-V, by up to 0.09 eV. The relaxed FeCl(CO)3 is taken as the doublet in every method. The methods disagree on the spin of Fe(CO)3⁻: the quartet is lower in B2GP-PLYP-D3(BJ), by up to 0.21 eV. The relaxed Fe(CO)3⁻ is taken as the doublet in every method. Its own record has more doubts.", "ωB97M-V": 2.3, "PBE0-D3(BJ)": 1.89, "r²SCAN-D4": 1.53, "B2GP-PLYP-D3(BJ)": 2.07, "CCSD(T)": 1.85}, {"member": "e⁻ + RuCl(CO)3 → Ru(CO)3⁻ + Cl", "note": "ωB97M-V is 0.45 eV from CCSD(T) for this value, so the main value is unsure.", "ωB97M-V": 2.09, "PBE0-D3(BJ)": 1.7, "r²SCAN-D4": 1.49, "B2GP-PLYP-D3(BJ)": 1.25, "CCSD(T)": 1.64}, {"member": "e⁻ + CoCl(CO)3 → Co(CO)3⁻ + Cl", "note": "The methods disagree on the spin of CoCl(CO)3: the singlet is lower in B2GP-PLYP-D3(BJ), by up to 0.07 eV. The relaxed CoCl(CO)3 is taken as the triplet in every method. ωB97M-V is 1.09 eV from CCSD(T) for this value, so the main value is unsure. Its own record has more doubts.", "ωB97M-V": 2.36, "PBE0-D3(BJ)": 1.94, "r²SCAN-D4": 1.26, "B2GP-PLYP-D3(BJ)": -1.24, "CCSD(T)": 1.27}, {"member": "e⁻ + RhCl(CO)3 → Rh(CO)3⁻ + Cl", "ωB97M-V": 1.55, "PBE0-D3(BJ)": 1.29, "r²SCAN-D4": 1.12, "B2GP-PLYP-D3(BJ)": 0.89, "CCSD(T)": 1.32}, {"member": "e⁻ + IrCl(CO)3 → Ir(CO)3⁻ + Cl", "ωB97M-V": 1.61, "PBE0-D3(BJ)": 1.34, "r²SCAN-D4": 1.2, "B2GP-PLYP-D3(BJ)": 1.2, "CCSD(T)": 1.41}], "agreement": {"margin": 0.05, "all methods": {"on_each_member's_sign": {"agree": 6, "disagree": 1}, "on_each_pair's_order": {"agree": 14, "disagree": 4, "too_close_to_tell": 3}}, "PBE0-D3(BJ) against ωB97M-V": {"on_each_member's_sign": {"agree": 7, "disagree": 0}, "on_each_pair's_order": {"agree": 19, "disagree": 0, "too_close_to_tell": 2}, "mean_difference": -0.38, "mean_absolute_difference_as_percent_of_the_mean_size": 16.9, "mean_absolute_difference_in_changes_between_members_as_percent_of_their_mean_size": 16.5}, "r²SCAN-D4 against ωB97M-V": {"on_each_member's_sign": {"agree": 7, "disagree": 0}, "on_each_pair's_order": {"agree": 18, "disagree": 2, "too_close_to_tell": 1}, "mean_difference": -0.589, "mean_absolute_difference_as_percent_of_the_mean_size": 26.2, "mean_absolute_difference_in_changes_between_members_as_percent_of_their_mean_size": 42.5}, "B2GP-PLYP-D3(BJ) against ωB97M-V": {"on_each_member's_sign": {"agree": 6, "disagree": 1}, "on_each_pair's_order": {"agree": 16, "disagree": 4, "too_close_to_tell": 1}, "mean_difference": -0.721, "mean_absolute_difference_as_percent_of_the_mean_size": 47.4, "mean_absolute_difference_in_changes_between_members_as_percent_of_their_mean_size": 222.6}, "CCSD(T) against ωB97M-V": {"on_each_member's_sign": {"agree": 7, "disagree": 0}, "on_each_pair's_order": {"agree": 17, "disagree": 3, "too_close_to_tell": 1}, "mean_difference": -0.394, "mean_absolute_difference_as_percent_of_the_mean_size": 19.2, "mean_absolute_difference_in_changes_between_members_as_percent_of_their_mean_size": 62.0}}}]}